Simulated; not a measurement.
{"formula": "BaMg2Bi2", "space_group": "P-3m1", "property": "point defect", "of": {"defect": "K on Ba's site"}, "method": {"name": "DD-RSH-CAM supercell at one k-point, with the atoms held where r²SCAN+rVV10 left them after a search in PBEsol, and corrected for its size", "program": "VASP 6.6.1, with our DFT code for the band gap and the permittivities, and pydefect 0.10.1 for the correction", "known_error": "Four deep acceptors' levels were 0.4 to 1.2 eV deeper than measured."}, "notes": ["Charges from +1 to −1 were calculated, in a supercell of 50 atoms whose images lie 11.8 Å apart. There, at one mean-value k-point, away from Γ, VASP relaxed six defect structures with PBEsol, and then, with r²SCAN+rVV10, the best at each charge that the defect held. A relaxation stops, often at its first step in the second functional, once it is predicted to gain under 4 meV more in the first or 8 meV in the second, and that gain is counted. One that runs out of steps may have up to 50 meV left. The size correction (after Kumagai and Oba) uses a static permittivity of 15.5 to 17.2 by axis.", "Only the nearest neighbours are listed, so longer bonds may be left out.", "A shallow level's depth isn't the hybrid's own, since the model takes its mass and permittivity from the study in r²SCAN.", "The remaining notes are on the crystal's structure and ground state.", "The ground state's two gaps alone don't show whether spin–orbit coupling has inverted the bands.", "Without spin–orbit coupling, the gap in r²SCAN+rVV10 of a compound of Pb, Bi or Po can be far wider than the real one, as it is in PbTe and Bi₂Te₃.", "With spin–orbit coupling a gap in r²SCAN+rVV10 is usually too narrow, unless the bands are inverted, so it needn't be nearer the real one than the gap without."], "caution": "Some of these results are doubtful; see the notes after them.", "values": {"host_band_gap_eV": 1.23, "stable_charges": [0, -1], "transition_levels": [{"charges": "0/-1", "above_valence_band_eV": 0.02, "below_conduction_band_eV": 1.21, "kind": "shallow acceptor"}]}, "structure": {"cell": {"a": 4.864, "c": 8.247}, "sites": [["Ba", "1a", 0, 0, 0], ["Mg", "2d", "1/3", "2/3", 0.3778], ["Bi", "2d", "1/3", "2/3", 0.7357]], "relaxed_in": "r²SCAN+rVV10", "starting_structure": "a measured one from the Crystallography Open Database"}, "ground_state": {"method": "r²SCAN+rVV10", "program": "our DFT code", "energy_above_hull_meV_per_atom": 0, "magnetic_order": "none"}, "notes_on_the_results": {"notes": ["VASP then ran DD-RSH-CAM on two of the defect's structures and on the perfect cell, with the atoms held. Those are the states that were stable in r²SCAN or might become so, and the hybrid hasn't tested any other charge. The valence-band top is the perfect cell's highest level, moved by r²SCAN's step from its k-point to the true top, and the gap of 1.2 eV is DD-RSH-CAM's by our DFT code. These values leave out spin–orbit coupling, which narrows the ground state's gap by 0.59 eV. DD-RSH-CAM's share of exact exchange falls from 100% at short range to 10% at long range, which is the inverse of the crystal's electronic permittivity, and is half way between at 0.4 Å.", "As the Fermi level rises through the gap, the defect's charge goes from 0 to −1. (0/−1) is shallow: no deeper state of its hole was found, and a hydrogen-like model with a calculated band mass of 0.33 free-electron masses binds it by roughly 0.018 eV. No positive state was found to be stable in the gap.", "Counting from the valence-band top, the study from r²SCAN+rVV10's energies, in HSE06's gap of 1.1 eV, has (0/−1) shallow, about 0.018 eV from the valence-band top by a hydrogen-like model.", "At a charge of −1, it has 6 Bi at 3.57 Å and 6 Mg at 4.18 Å, where Ba had 6 Bi at 3.56 Å and 6 Mg at 4.19 Å.", "In DD-RSH-CAM some of the charge is in a band at a charge of 0, so that state is left out.", "These further numbers aren't settled. A state at a charge of 0 isn't counted, since some of the charge is in a band. If it is counted, then by DD-RSH-CAM's own states, at 0 and −1, (0/−1) lies 0.02 eV above the valence-band top. The energy of so spread a hole depends on the cell. At its one k-point, the perfect crystal's highest filled level lies 0.25 eV below the valence-band top, and the hole gains up to 0.15 eV by exchange with itself."]}, "run_times": {"this_property": ["Our DFT code, r²SCAN DFPT permittivity and Born charges with their ground state (5 atoms, 196 k-points, 847-point k-mesh for the density and further k-points of its own for the field's response): 58 s on 16 vCPUs (AMD EPYC).", "Our DFT code, RPA@r²SCAN dielectric matrix at one q-point with its ground state (5 atoms, 4 k-points, 705 empty bands, 150 eV screening cutoff): 9 s on 16 vCPUs (AMD EPYC).", "Our DFT code, DD-RSH-CAM single point (5 atoms, 144 k-points): 40 s on 16 vCPUs (AMD EPYC).", "Our DFT code, DD-RSH-CAM's screened stand-in single point with band energies (5 atoms, 144 k-points, bands at 2 k-points): 45 s on 16 vCPUs (AMD EPYC).", "Our DFT code, r²SCAN single point, 2 runs (5 atoms): 4 s (75 k-points) and 6 s (288 k-points) on 4 vCPUs (AMD EPYC).", "Our DFT code, r²SCAN single point with band energies, 4 runs (5 atoms): from 5 s (75 k-points, bands at 12 k-points) to 8 s (75 k-points, bands at 68 k-points) on 4 vCPUs (AMD EPYC), summing to 26 s.", "Our DFT code, HSE06 single point with band energies (5 atoms, 144 k-points, bands at 2 k-points): 38 s on 16 vCPUs (AMD EPYC).", "Our DFT code, r²SCAN DFPT Γ-point phonons, permittivity and Born charges with their ground state (5 atoms, 196 k-points, 847-point k-mesh for the density and further k-points of its own for the field's response): 57 s on 16 vCPUs (AMD EPYC).", "pydefect, finite-size charge corrections, 6 runs: 2 to 3 s each on 4 vCPUs, summing to 15 s.", "Its runs, timed or not, include those on the perfect crystal, and the semilocal search for the defect's structures."]}}